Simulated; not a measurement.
{"formula": "Na2CdTe2", "space_group": "Ibam", "property": "relaxed structure and formation energy", "method": {"name": "r²SCAN+rVV10", "program": "dft"}, "notes": ["A learned potential took the relaxation's first steps, and DFT finished it. No distortion of lower symmetry was looked for, except any that an order of spins or orbitals brings, so the crystal may be unstable against one.", "The values with spin–orbit coupling rest on a further run, with no atom moved. All the others leave it out.", "The hull is built from a list of measured and predicted phases of these elements, in the same method. Most of those were relaxed by a learned potential and then loosely by DFT, which in a few left the potential's cell as it was.", "The formation energy is relative to bcc Na, hcp Cd and trigonal Te.", "Our list of phases has no other structure of this formula, so none was compared.", "The gap in r²SCAN+rVV10 is typically 20 to 30% too narrow, by our tests.", "With spin–orbit coupling a gap in r²SCAN+rVV10 is usually too narrow, so it needn't be nearer the real one than the gap without."], "structure": {"cell": {"a": 7.445, "b": 12.423, "c": 6.635}, "sites": [["Na", "8j", 0.1532, 0.3708, 0], ["Cd", "4a", 0, 0, 0.25], ["Te", "8j", 0.2322, 0.1255, 0]], "relaxed_in": "r²SCAN+rVV10", "before_relaxation": {"source": "a calculated one from the Alexandria database", "space_group": "Ibam", "cell": {"a": 7.57, "b": 12.443, "c": 6.841}, "sites": [["Na", "8j", 0.1504, 0.3711, 0], ["Cd", "4a", 0, 0, 0.25], ["Te", "8j", 0.2306, 0.1244, 0]]}}, "values": {"formation_energy_eV_per_atom": -0.857, "energy_above_hull_meV_per_atom": 27, "cohesive_energy_eV_per_atom": 2.58, "band_gap_eV": 1.98, "gap_is_direct": true, "least_direct_gap_eV": 1.98, "density_g_per_cm3": 4.48, "volume_Å3_per_atom": 30.69, "magnetic_order": "none", "formation_energy_with_spin_orbit_eV_per_atom": -0.851, "band_gap_with_spin_orbit_eV": 1.76, "least_direct_gap_with_spin_orbit_eV": 1.76, "dimensions_of_bonding": 3, "is_polar": false, "nearest_neighbours_Å": {"Cd–Te": 2.86, "Na–Te": 3.1}, "neighbours": {"Na": "5 Te at 3.10 to 3.43 Å and 2 Cd at 3.46 Å", "Cd": "4 Te at 2.86 Å, 2 Cd at 3.32 Å and 4 Na at 3.46 Å [CdTe₄ tetrahedron, angles 106 to 114°]", "Te": "2 Cd at 2.86 Å and 5 Na at 3.10 to 3.43 Å"}, "shortest_distances_of_other_pairs_Å": {"Na–Na": 3.94}, "lowest_mixture_of_other_formulas": [{"formula": "Na4Cd3Te5", "space_group": "Pnma", "share_of_atoms": 0.8, "formation_energy_eV_per_atom": -0.829, "structure_is_by_analogy": true}, {"formula": "Na2Te", "space_group": "Fm-3m", "share_of_atoms": 0.2, "formation_energy_eV_per_atom": -1.104, "structure_is_from": "the Materials Project"}], "energy_above_that_mixture_meV_per_atom": 27}, "notes_on_the_results": {"notes": ["Through its 5 Te, Na shares edges with 7 Na and 2 Cd, and corners with 6 Na (Na–Te–Na 100 to 176°) and 6 Cd. Through its 4 Te, Cd shares edges with 4 Na and 2 Cd, and corners with 12 Na.", "The relaxed crystal is itself among the listed phases, one from Alexandria.", "No moments survive from a start with parallel spins.", "The band gap is direct, at Γ."], "on_the_method": {"known_error": "On compounds with a large volume per atom in our tests, it missed measured formation enthalpies by 0.06 eV per atom and volumes by 1.7% on average. Its competing phases and elements may have used any of our builds. Put on one zero, their energies agreed within 0.13 meV per atom in nine of ten, but about one magnetic run in fifty ended in another state."}}, "run_times": {"relaxation_and_ground_state": ["The learned potential PET-MAD, first guess at the structure, which DFT may not use (10 atoms): 13 s on 4 vCPUs (AMD EPYC).", "r²SCAN+rVV10 single point, 3 runs (10 atoms): from 4 s (3×3×3 k-mesh) to 10 s (135 k-points) on 4 vCPUs (Intel Xeon 6975P-C), summing to 23 s.", "r²SCAN+rVV10 relaxation (10 atoms, 32 k-points, 5 steps): 15 s on 4 vCPUs (Intel Xeon 6975P-C).", "r²SCAN+rVV10 single point with band energies, 2 runs (10 atoms, 32 k-points): 10 s (bands at 4 k-points) and 33 s (bands at 60 k-points) on 4 vCPUs (Intel Xeon).", "r²SCAN+rVV10+SOC single point with band energies (10 atoms, 3×3×3 k-mesh, bands at 10 k-points): 13 s on 4 vCPUs (Intel Xeon 6975P-C).", "r²SCAN+rVV10+SOC single point with band energies (10 atoms, 3×3×3 k-mesh, with a search for the band edges over many further k-points): 10 s on 16 vCPUs (AMD EPYC).", "Together these used 9.8 vCPU-minutes."]}}